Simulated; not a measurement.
{"formula": "Rb2VSeS2", "space_group": "C2/m", "property": "band gap", "method": {"name": "HSE06, without phonons or spin–orbit coupling, but for the values that name the coupling", "program": "dft", "known_error": "We have no test on such crystals, and in our tests on other compounds of early transition metals HSE06 was usually wider than the measured gap, mostly an edge of absorption, by 0.4 to 1.0 eV."}, "notes": ["HSE06's band edges were sought on its k-mesh, at points where the ground state's bands lie at or near their edges, and where its own levels pointed to a narrower gap. So a place that symmetry doesn't fix is usually taken from those bands, and is only rough.", "Coordinates of k are in the reciprocal axes of the conventional cell."], "values": {"band_gap_eV": 1.98, "gap_type": "indirect", "valence_top_at": "zone-boundary point k = (0.5, 0.5, −0.5)", "conduction_bottom_at": "Γ", "least_direct_gap_eV": 2.16, "least_direct_gap_at": "near k = (0, 0.4, 0)", "band_gap_with_spin_orbit_eV": 1.98}, "structure": {"cell": {"a": 13.315, "b": 6.981, "c": 9.676, "beta": 125.57}, "sites": [["Rb", "4i", 0.0788, 0, 0.3572], ["Rb", "4i", 0.2846, 0, 0.1728], ["V", "4i", 0.3944, 0, 0.8372], ["Se", "4i", 0.3957, 0, 0.6029], ["S", "4g", 0, 0.2482, 0], ["S", "4i", 0.2115, 0, 0.7766]], "relaxed_in": "r²SCAN+rVV10", "starting_structure": "a calculated one from the Open Quantum Materials Database"}, "ground_state": {"method": "r²SCAN+rVV10", "program": "dft", "energy_above_hull_meV_per_atom": 3, "band_gap_eV": 0.84, "magnetic_order": "none"}, "notes_on_the_results": {"notes": ["Spin–orbit coupling doesn't change the gap in r²SCAN on this structure, and so is taken not to change HSE06's."]}, "run_times": {"this_property": ["HSE06 single point with band energies (12 atoms, 45 k-points, bands at 6 k-points): 27 s on 16 vCPUs (AMD EPYC).", "r²SCAN single point, 2 runs (12 atoms): 8 s (30 k-points) and 18 s (120 k-points) on 4 vCPUs (AMD EPYC).", "r²SCAN single point with band energies (12 atoms, 72 k-points, bands at 107 k-points): 14 s on 16 vCPUs (AMD EPYC).", "r²SCAN single point with band energies (12 atoms, 72 k-points, bands at 21 k-points): 15 s on 4 vCPUs (AMD EPYC).", "r²SCAN+SOC single point with band energies (12 atoms, 45 k-points, with a search for the band edges over many further k-points): 15 s on 16 vCPUs (AMD EPYC).", "Together these used 18 vCPU-minutes.", "Of these, the runs added for a study of the band edges with spin–orbit coupling (methods run: r²SCAN, r²SCAN+SOC) used 10 vCPU-minutes.", "A calculation may also rest on runs that weren't added for it."]}}